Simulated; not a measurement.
{"formula": "C4H7ON", "space_group": "P-1", "property": "band gap under pressure", "method": {"name": "r²SCAN+rVV10, from cells of slightly less and more volume with the shape and atoms relaxed, at 0 K", "program": "dft", "known_error": "In our tests of r²SCAN on nine mostly stiff crystals without moments, the gap's dE/d ln V was on average 1.0 eV from the measured one and its dE/dP 7 meV per GPa, though a soft crystal's error per GPa can be many times that."}, "notes": ["Its molecules, chains or layers are only weakly bound to one another, so the modulus, and any slope per GPa, is rough.", "The remaining notes are on the crystal's structure and ground state.", "In a crystal of molecules, the gap in r²SCAN+rVV10 was typically 35 to 45% narrower than by G₀W₀ in our tests."], "caution": "Some of these results are doubtful; see the notes after them.", "structure": {"cell": {"a": 4.809, "b": 6.303, "c": 7.271, "alpha": 84.56, "beta": 74.54, "gamma": 71.43}, "sites": [["C", "2i", 0.1359, 0.1268, 0.3003], ["C", "2i", 0.1149, 0.4866, 0.695], ["C", "2i", 0.1994, 0.4842, 0.1775], ["C", "2i", 0.3293, 0.2327, 0.1379], ["H", "2i", 0.0887, -0.0155, 0.2544], ["H", "2i", 0.187, 0.5892, 0.0499], ["H", "2i", 0.245, 0.0723, 0.4179], ["H", "2i", 0.3045, 0.1986, -0.0003], ["H", "2i", 0.3261, 0.5441, 0.2547], ["H", "2i", 0.3304, 0.7053, 0.5379], ["H", "2i", 0.4316, 0.8352, 0.8635], ["O", "2i", 0.3139, 0.3052, 0.6493], ["N", "2i", 0.1426, 0.6893, 0.6387]], "relaxed_in": "r²SCAN+rVV10", "starting_structure": "a measured one from the Crystallography Open Database"}, "values": {"gap_slope_with_pressure_meV_per_GPa": -16.6, "gap_slope_with_log_volume_eV": 0.2, "least_direct_gap_slope_with_log_volume_eV": null, "hydrostatic_bulk_modulus_GPa": 12.3}, "ground_state": {"method": "r²SCAN+rVV10", "program": "dft", "energy_above_hull_meV_per_atom": 101, "band_gap_eV": 5.24, "magnetic_order": "none"}, "notes_on_the_results": {"notes": ["With 2% less and more volume (steps of 0.02 in ln V), and the shape and atoms relaxed, the pressure changes by +0.26 and −0.23 GPa, which is a bulk modulus of 12.3 GPa. Each 1% of volume changes a by 0.28%, b by 0.62% and c by 0.34%, and the angles too.", "The r²SCAN+rVV10 gap changes by −4 meV when squeezed and by +4 meV when stretched, so dE/d ln V is 0.20 eV and dE/dP is −16.6 meV per GPa.", "The least direct gap changes by −17 meV when squeezed and by 0 meV when stretched. Those make no single slope. The squeezed side alone gives a dE/d ln V of 0.83 eV and the stretched side 0.00, and neither counts as a result.", "A slope of under 1 eV in the volume is within the method's error, so even its sign is unsure.", "The remaining notes are on the crystal's structure and ground state.", "Its volume ends 7% smaller and its cell's c ends 6% shorter than in the measured structure from which it began. The calculation leaves out thermal and zero-point expansion."]}, "run_times": {"this_property": ["r²SCAN+rVV10 relaxation in a fixed cell, 11 runs (26 atoms, 196 k-points): from 5 s (2 steps) to 46 s (9 steps) on 16 vCPUs, summing to 4.2 min.", "r²SCAN+rVV10 single point with band energies, 3 runs (26 atoms, 60 k-points): from 4 s (bands at 77 k-points) to 13 s (bands at 74 k-points) on 16 vCPUs, summing to 25 s.", "Together these used 74 vCPU-minutes."]}}